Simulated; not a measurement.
{"formula": "MnAlW2O8", "space_group": "P-1", "property": "altermagnetism and spin splitting", "method": {"name": "r²SCAN+U (U = 1.7 eV on Mn and 3 eV on W)", "program": "dft", "known_error": "Its classing of a given order agreed with a second analysis for all 137 antiferromagnets in our tests, so it is as sure as the calculated order and structure."}, "notes": ["The values leave out spin–orbit coupling.", "The remaining notes are on the crystal's structure and ground state.", "The gap in r²SCAN+U may be too narrow, but a U on Mo or W can also open a gap in a crystal that is really a metal.", "The magnetic orders were compared without spin–orbit coupling, which is strong on W, and can change which is lowest.", "r²SCAN+U can choose the wrong magnetic order, or give one to a crystal that really has none."], "caution": "The crystal's structure or ground state is in some doubt; see the notes after the results.", "values": {"is_altermagnet": false, "largest_spin_moment_within_a_sphere_μB": 4.02}, "structure": {"cell": {"a": 5.015, "b": 5.603, "c": 9.17, "alpha": 90.35, "beta": 88.59, "gamma": 88.92}, "sites": [["Mn", "2i", 0.2447, 0.1538, 0.2592], ["Al", "2i", 0.2533, 0.1626, 0.7402], ["W", "2i", 0.2444, 0.6766, -0.0028], ["W", "2i", 0.2449, 0.6621, 0.496], ["O", "2i", 0.0594, 0.3853, 0.1095], ["O", "2i", 0.0667, 0.8546, 0.1355], ["O", "2i", 0.0811, 0.3818, 0.6227], ["O", "2i", 0.1275, 0.8918, 0.6312], ["O", "2i", 0.3797, 0.8981, 0.8767], ["O", "2i", 0.4141, 0.3871, 0.3945], ["O", "2i", 0.4268, 0.3861, 0.8915], ["O", "2i", 0.4266, 0.8609, 0.3548]], "relaxed_in": "r²SCAN+U (U = 1.7 eV on Mn and 3 eV on W)", "starting_structure": "a calculated one from the Materials Project"}, "ground_state": {"method": "r²SCAN+U", "program": "dft", "energy_above_hull_meV_per_atom": 72, "magnetic_order": "antiferromagnetic"}, "notes_on_the_results": {"notes": ["In the calculated order, spins are opposed in all of the W2–W2 pairs at 3.08 Å and in none at 3.11 Å. An element's sites are numbered as they come in the structure. The real crystal's pattern can be another.", "It isn't an altermagnet, since a translation takes one spin's atoms to the other's, which makes the two spins' bands the same at every k-point. None of the orders that were searched is one.", "The remaining notes are on the crystal's structure and ground state.", "A U works against bonds between atoms of Mo or W, and favours moments in their place. In this crystal, atoms of Mo or W have moments, and their polyhedra share edges or faces. Not all such neighbours really bond. But if these do, their moments, their couplings and the gap may be false, and a form with shorter bonds may be more stable. An oxide may also seem much more stable than it is: of 36 with such moments, the U lowered the energy above the hull in 28, and by over 100 meV per atom in 11."]}}